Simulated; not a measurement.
{"formula": "CoTa2F12", "space_group": "P-1", "property": "dielectric response", "method": {"name": "r²SCAN+U+rVV10 (U = 2.3 eV on Co) finite displacements for the vibrations and the Born charges, by forces and Berry phases, and HSE06 perturbation theory for the electronic permittivity, at 0 K, in its magnetic order", "program": "dft", "known_error": "In our tests of this method on magnetic insulators in which HSE06 gave a value, most of them with a U, the electronic permittivity was typically 5% from the measured one (12 crystals, whose mean errors reached 10%), and the static one typically 7% (15, many measured at room temperature, whose mean errors reached 21%), but no tested crystal was made of layers or chains."}, "notes": ["Perturbation theory here doesn't take r²SCAN with spin, so the electronic permittivity is HSE06's, on the same structure.", "The indices and the reflectance, at normal incidence, hold well below the gap and above the vibrations, and the polarisability is by Clausius and Mossotti's relation. A single permittivity is a mean over directions, and the single index and the reflectance follow from the mean electronic permittivity. The principal indices are listed lowest first, and the birefringence is their spread.", "Tensors have x along a and y in the plane of a and b, and a Born tensor is that of the atom at its site's listed position, with a row for each direction of the field. An element's sites are numbered in the structure's order.", "The listed frequencies are harmonic, at Γ and transverse, with each degenerate set given once. Stability away from Γ wasn't calculated.", "The values leave out spin–orbit coupling.", "The remaining notes are on the crystal's structure and ground state.", "In our tests on five chlorides and bromides, the gap in r²SCAN with a U was up to 1.5 eV too narrow. We have tested no fluoride, whose gap may be several eV too narrow.", "r²SCAN+U+rVV10 can choose the wrong magnetic order, or give one to a crystal that really has none."], "caution": "The crystal's structure or ground state is in some doubt; see the notes after the results.", "structure": {"cell": {"a": 4.928, "b": 5.356, "c": 8.701, "alpha": 74.64, "beta": 90.34, "gamma": 63.88}, "sites": [["Co", "1a", 0, 0, 0], ["Ta", "2i", 0.2627, 0.5161, 0.7289], ["F", "2i", 0.0299, 0.263, 0.4502], ["F", "2i", 0.0078, 0.7377, 0.8673], ["F", "2i", 0.0664, 0.2644, 0.8028], ["F", "2i", 0.4536, 0.7413, 0.0673], ["F", "2i", 0.4541, 0.7503, 0.7096], ["F", "2i", 0.463, 0.7359, 0.3708]], "relaxed_in": "r²SCAN+U+rVV10 (U = 2.3 eV on Co)", "starting_structure": "a guess, made by putting other elements into another crystal's structure, and relaxing or resizing it with learned potentials"}, "values": {"static_permittivity": 5.48, "electronic_permittivity": 2.27, "ionic_permittivity": 3.21, "refractive_index": 1.51, "principal_refractive_indices": [1.501, 1.507, 1.508], "birefringence": 0.008, "reflectance_below_the_gap": 0.041, "electronic_polarisability_Å3_per_formula_unit": 13.9, "static_permittivity_tensor": [[5.75, 0.11, 0.27], [0.11, 5.45, 0.05], [0.27, 0.05, 5.24]], "electronic_permittivity_tensor": [[2.27, 0, 0.01], [0, 2.27, 0.01], [0.01, 0.01, 2.26]], "born_charges_e": [{"site": "Co", "mean": 2.42, "tensor": [[2.36, -0.1, -0.23], [0.04, 2.6, -0.07], [0.28, -0.06, 2.29]]}, {"site": "Ta", "mean": 5.23, "tensor": [[5.28, 0.03, 0.24], [-0.09, 5.12, 0.09], [-0.15, 0.09, 5.27]]}, {"site": "F1", "mean": -0.98, "tensor": [[-0.85, 0.18, -0.52], [0.19, -0.64, 0.3], [-0.54, 0.31, -1.46]]}, {"site": "F2", "mean": -1.19, "tensor": [[-0.76, 0.24, 0.21], [0.25, -1.67, -0.84], [0.19, -0.75, -1.13]]}, {"site": "F3", "mean": -1.19, "tensor": [[-1.59, -0.67, 0.57], [-0.63, -0.99, 0.41], [0.47, 0.34, -0.97]]}, {"site": "F4", "mean": -1.17, "tensor": [[-1.17, 0.43, -0.64], [0.39, -0.92, 0.48], [-0.56, 0.46, -1.43]]}, {"site": "F5", "mean": -0.94, "tensor": [[-1.34, -0.55, 0.03], [-0.55, -0.95, 0.01], [0.13, 0.08, -0.53]]}, {"site": "F6", "mean": -0.97, "tensor": [[-0.76, 0.39, 0.23], [0.43, -1.26, -0.41], [0.31, -0.51, -0.9]]}], "infrared_active_frequencies_cm-1": [94, 96, 103, 141, 156, 174, 179, 185, 195, 223, 249, 276, 308, 314, 342, 497, 509, 555, 666, 677, 730], "permittivity_that_each_adds": [0.05, 0.01, 0.04, 0.25, 0.2, 0.37, 0.35, 0.09, 0.51, 0.17, 0.02, 0.04, 0.09, 0.09, 0.05, 0.21, 0.23, 0.27, 0.07, 0.08, 0.01], "other_optical_frequencies_cm-1": [67, 70, 81, 115, 124, 145, 158, 175, 199, 223, 247, 256, 296, 308, 316, 468, 484, 629, 662, 683, 736], "highest_polar_longitudinal_frequency_cm-1": 742}, "ground_state": {"method": "r²SCAN+U+rVV10", "program": "dft", "energy_above_hull_meV_per_atom": 0, "magnetic_order": "ferromagnetic", "kind_of_order_is_decided_in_this_method": false}, "notes_on_the_results": {"notes": ["Light that passes straight through the layers has indices of 1.504 and 1.508, which differ by 0.004.", "For a field straight across the layers the static permittivity is 5.24. Of the 3.21 that the ions add to the mean permittivity, 0.51 comes from the vibration at 195 cm⁻¹ (kinetic energy 75% F and 23% Ta), 0.37 from that at 174 cm⁻¹ (64% F, 23% Co and 13% Ta) and 0.35 from that at 179 cm⁻¹ (60% F, 21% Ta and 19% Co). The lowest vibration that adds 0.1 or more is at 141 cm⁻¹ (89% F), and adds 0.25. The polar vibrations' mean frequency, weighted by what each adds and taken over inverse squares, is 207 cm⁻¹. That leaves out those under 103 cm⁻¹, which together add only 0.06.", "The lowest optical vibration's kinetic energy is 56% Ta and 44% F, and the highest one's 95% F.", "The structure's symmetry forbids piezoelectricity.", "For comparison, the crystal was relaxed again and calculated wholly in PBEsol, with a U of 3.32 eV on Co, without dispersion forces. Its volume there is 18.3% larger. Its gap on the k-mesh is then 3.37 eV. That gives a mean electronic permittivity of 2.22 and a static one of 4.74, with the lowest vibration at 44 cm⁻¹. That relaxation, and any run in PBEsol with phonons or Berry phases, count in this record's times, but not in its values.", "The remaining notes are on the crystal's structure and ground state.", "The magnetic order is undecided, since the lowest states are too close to rank with confidence."]}, "run_times": {"this_property": ["r²SCAN+U+rVV10 finite-difference Γ-point phonons with their ground state (15 atoms, 60 k-points, spin-polarised): 5.8 min on 16 vCPUs (AMD EPYC).", "r²SCAN+U+rVV10 single point with Berry-phase polarisation, 46 runs (15 atoms, 75 k-points, spin-polarised): 10 to 21 s each on 16 vCPUs (AMD EPYC), summing to 13 min.", "HSE06 single point (15 atoms, 18 k-points, spin-polarised): 2.8 min on 16 vCPUs (AMD EPYC).", "HSE06 DFPT permittivity and Born charges with their ground state (15 atoms, 18 k-points, further k-points of its own for the field's response, spin-polarised): 4.0 min on 16 vCPUs (AMD EPYC).", "PBEsol+U single point, 4 runs (15 atoms, spin-polarised): from 10 s to 14 s (both of those: 24 k-points, light settings) on 4 vCPUs, summing to 51 s.", "PBEsol+U search for the lowest filling of the orbitals, 2 runs (15 atoms, spin-polarised, light settings): 11 s (12 k-points) and 42 s (18 k-points) on 4 vCPUs.", "PBEsol+U relaxation, 3 runs (15 atoms, spin-polarised): from 11 s (48 k-points, 2 steps) to 30 s (60 k-points, 12 steps) on 16 vCPUs (AMD EPYC), summing to 62 s.", "PBEsol+U single point with band energies, 2 runs (15 atoms, 168 k-points, spin-polarised): 17 s (bands at 22 k-points) and 23 s (bands at 133 k-points) on 16 vCPUs (AMD EPYC).", "PBEsol+U DFPT Γ-point phonons, permittivity and Born charges with their ground state (15 atoms, 48 k-points, spin-polarised): 14 min on 16 vCPUs (AMD EPYC).", "Together these used 11 vCPU-hours."]}}